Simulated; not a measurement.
{"material": "VSn₂ on ZnO(0001)", "family": "contacts to zinc oxide and gallium oxide", "design": {"semiconductor": "ZnO", "face": "(0001)", "contact": "VSn2"}, "name": "VSn₂ on ZnO(0001)", "semiconductor": "ZnO", "semiconductor_face": "(0001)", "contact": "VSn2", "contact_structure": "relaxed from COD 1528218", "contact_space_group": "Fddd", "spin": "none, so any magnetic order is left out", "terminating_element": null, "segregated_element": null, "method": "Periodic cells of alternating semiconductor and contact, each with two interfaces and its own orientation of the contact, which takes the strain. The learned potential PET-MAD chose each cell's endings and arrangement. Our DFT code then relaxed all but the semiconductor's middle in r²SCAN (PAW, 480 eV). The potential searched the cell twice, on slabs with 6 and with 12 Å of the contact, and the first structure was kept unless the second was over 0.02 J/m² lower by that potential. A barrier joins r²SCAN's Fermi level to the bulk's HSE06 band edges through the electrostatic potential in that middle, with spin–orbit coupling in the valence edge. It is the named face's, and the interface energy is the mean of that face's and the opposite one's. The interface energy is against the bulk semiconductor and the strained contact, whose strain energy is the learned potential's, at the chemical potentials given, which are in the middle of any range that is left free, and against the pure element for any added atoms. That with no reservoir has each cell at the potentials that favour it least, of those that the two crystals allow. A relaxation has settled once its forces are under 0.12 eV/Å and the next step promises under 0.03 eV, or once they are under 0.35 eV/Å and two steps have gained under 0.03 eV.", "check_against_measurements": {"summary": "This method failed its comparison with measurements on such contacts. Against published electron barriers of 28 contacts on ZnO and β-Ga₂O₃, it was 0.57 eV off (root mean square), and 0.28 eV too low on average. The difference between two contacts was 0.75 eV off, which is worse than the 0.25 eV of predicting none, as it makes barriers vary with the metal far more than measured ones do. Compounds and interface energies are unchecked. That comparison came before the search was made to favour stoichiometric faces, and a rerun of most of its cases was still worse than predicting none. The calculated gaps of ZnO and β-Ga₂O₃ are only 2.50 and 4.19 eV, against a measured 3.35 (as quoted in Allen's thesis, University of Canterbury, 2008) and 4.88 (as quoted by Mock et al., Physical Review B 96, 245205, 2017), so hole barriers are probably too low. So these values are this method's, and aren't known to be a real contact's.", "properties": {}}, "notes": ["on this polar face the barrier is rough, as the potential's slope in the semiconductor's middle is followed in a straight line to the face", "every interface is clean and at 0 K; the search lets the outer 3 to 4 Å of each crystal mix, which for a reactive metal can take up most or all of the contact, as that may be only 11 Å thick", "the search is short and can miss the lowest arrangement, and the barriers have no image lowering or band bending", "the k-mesh is shifted to leave out the zone's centre, so states at a band's very edge aren't sampled; a negative barrier means that the Fermi level lies in the band, and its size is rough", "VASP supplied the band edges' small steps from the k-mesh to the true extrema, and the spin–orbit shift", "in choosing the cells, any more or less O than a stoichiometric face has was priced at whichever end of the semiconductor's range of chemical potentials favours it least", "the search could add or remove outer atoms, so the element that meets the contact needn't be the one that usually ends this face"], "caution": "Some of these results are doubtful; see the notes after them.", "electron_barrier_eV": -0.86, "hole_barrier_eV": 3.36, "hse06_band_gap_eV": 2.5, "interface_energy_J_per_m2": -0.97, "interface_energy_with_no_reservoir_J_per_m2": 0.63, "values_are": "means over the cells", "cells_without_a_result": 0, "barrier_standard_error_eV": 0.27, "barrier_standard_error_is": "from the 0.27 eV by which such a contact's cells usually scatter", "chemical_potentials_against_the_elements_eV": {"Zn": -1.64, "O": -1.64, "V": -0.15, "Sn": -0.08}, "cells": [{"contact_face": "(001)", "contact_strains_percent": [3.2, 1.9], "area_angstrom2": 27.3, "formula": "O26Sn13V10Zn23", "electron_barrier_eV": -0.86, "hole_barrier_eV": 3.36, "interface_energy_J_per_m2": -0.97, "rough_electron_barrier_at_the_opposite_face_eV": null, "k_mesh": [6, 6, 1], "largest_force_eV_per_angstrom": 0.065, "relaxation_settled": true, "thickest_mixed_layer_angstrom": 0.2, "contact_atoms": 23, "contact_atoms_over_3.6_angstrom_from_the_semiconductors": 12, "structure_from_the_learned_potential": {"lattice_angstrom": [[0.0, 5.61, 0.0], [-4.858, -2.805, 0.0], [1.116, -0.568, 38.039]], "species": ["Sn", "Sn", "Sn", "V", "V", "Sn", "O", "O", "V", "O", "Zn", "Zn", "O", "O", "O", "Zn", "Zn", "Zn", "O", "O", "O", "Zn", "Zn", "Zn", "O", "O", "O", "Zn", "Zn", "Zn", "O", "O", "O", "Zn", "Zn", "Zn", "O", "O", "O", "Zn", "Zn", "Zn", "O", "O", "O", "Zn", "Zn", "Zn", "O", "O", "O", "Zn", "Zn", "Zn", "O", "O", "V", "V", "V", "Sn", "Sn", "Sn", "Sn", "V", "V", "Sn", "Sn", "Sn", "Sn", "V", "V", "Sn"], "cartesian_positions_angstrom": [[-4.376, -2.249, -15.466], [-2.73, 0.506, -15.356], [-1.165, 3.4, -13.707], [-3.694, -0.914, -13.104], [-0.987, 0.657, -13.047], [-3.549, 1.872, -12.498], [-0.978, 0.278, -11.137], [-3.39, -0.944, -11.145], [-0.296, 1.913, -11.02], [-1.466, 2.964, -10.34], [-3.281, 1.945, -9.975], [-1.902, -0.832, -9.898], [-4.826, -0.977, -8.296], [-3.242, 1.864, -8.1], [-1.648, -0.898, -8.038], [-1.525, 2.763, -7.562], [-0.004, 0.066, -7.49], [-3.346, -0.028, -7.462], [-3.252, 0.003, -5.513], [0.001, 0.003, -5.53], [-1.612, 2.802, -5.581], [-0.015, 1.87, -4.884], [-1.622, 4.664, -4.912], [-3.228, 1.881, -4.904], [0.0, 1.87, -2.929], [-1.619, 4.675, -2.929], [-3.239, 1.87, -2.929], [-3.239, 0.0, -2.296], [0.0, 0.0, -2.296], [-1.619, 2.805, -2.296], [-3.239, 0.0, -0.316], [0.0, 0.0, -0.316], [-1.619, 2.805, -0.316], [0.0, 1.87, 0.316], [-1.619, 4.675, 0.316], [-3.239, 1.87, 0.316], [0.0, 1.87, 2.296], [-1.619, 4.675, 2.296], [-3.239, 1.87, 2.296], [-3.239, 0.0, 2.929], [0.0, 0.0, 2.929], [-1.619, 2.805, 2.929], [-3.242, 0.0, 4.933], [-0.002, 0.0, 4.909], [-1.623, 2.806, 4.932], [-0.004, 1.856, 5.516], [-1.611, 4.681, 5.514], [-3.253, 1.876, 5.516], [-1.594, -0.917, 7.52], [-3.273, 1.887, 7.525], [-0.008, 1.837, 7.524], [-0.007, -0.001, 8.269], [-3.244, -0.003, 8.02], [-1.627, 2.807, 8.027], [-3.239, -0.015, 10.025], [-1.64, 2.822, 10.034], [-4.863, -0.002, 11.124], [-2.442, 1.397, 11.123], [-2.446, -1.401, 11.195], [-0.013, -0.003, 11.04], [-3.26, 0.008, 13.43], [-1.624, 2.799, 13.445], [-0.031, 0.026, 15.234], [-2.513, 1.369, 15.726], [0.048, 2.85, 15.776], [-2.44, -1.416, 16.581], [-4.048, 1.412, 18.109], [-0.845, 1.454, 18.05], [-2.455, -1.424, 19.59], [-0.101, 0.058, 20.318], [-2.355, 1.348, 20.423], [-0.005, 2.837, 21.117]]}, "structure_relaxed_in_r2scan": {"lattice_angstrom": [[0.0, 5.61, 0.0], [-4.858, -2.805, 0.0], [1.016, -0.43, 38.045]], "species": ["Sn", "Sn", "Sn", "V", "V", "Sn", "O", "O", "V", "O", "Zn", "Zn", "O", "O", "O", "Zn", "Zn", "Zn", "O", "O", "O", "Zn", "Zn", "Zn", "O", "O", "O", "Zn", "Zn", "Zn", "O", "O", "O", "Zn", "Zn", "Zn", "O", "O", "O", "Zn", "Zn", "Zn", "O", "O", "O", "Zn", "Zn", "Zn", "O", "O", "O", "Zn", "Zn", "Zn", "O", "O", "V", "V", "V", "Sn", "Sn", "Sn", "Sn", "V", "V", "Sn", "Sn", "Sn", "Sn", "V", "V", "Sn"], "cartesian_positions_angstrom": [[-4.287, -2.313, -15.502], [-2.649, 0.418, -15.431], [-1.113, 3.306, -13.652], [-3.649, -0.994, -13.158], [-0.949, 0.579, -13.063], [-3.509, 1.782, -12.512], [-0.899, 0.203, -11.143], [-3.399, -1.036, -11.208], [-0.315, 1.88, -11.044], [-1.475, 2.902, -10.264], [-3.284, 1.91, -9.971], [-1.922, -0.866, -9.94], [-4.815, -0.971, -8.232], [-3.25, 1.873, -8.086], [-1.654, -0.887, -8.057], [-1.528, 2.78, -7.59], [-0.014, 0.062, -7.489], [-3.328, -0.016, -7.457], [-3.248, 0.006, -5.494], [-0.001, 0.002, -5.514], [-1.612, 2.805, -5.578], [-0.017, 1.873, -4.9], [-1.622, 4.663, -4.92], [-3.225, 1.887, -4.916], [0.0, 1.87, -2.929], [-1.619, 4.675, -2.929], [-3.239, 1.87, -2.929], [-3.239, 0.0, -2.296], [0.0, 0.0, -2.296], [-1.619, 2.805, -2.296], [-3.239, 0.0, -0.316], [0.0, 0.0, -0.316], [-1.619, 2.805, -0.316], [0.0, 1.87, 0.316], [-1.619, 4.675, 0.316], [-3.239, 1.87, 0.316], [0.0, 1.87, 2.296], [-1.619, 4.675, 2.296], [-3.239, 1.87, 2.296], [-3.239, 0.0, 2.929], [0.0, 0.0, 2.929], [-1.619, 2.805, 2.929], [-3.239, 0.0, 4.93], [0.001, 0.0, 4.904], [-1.619, 2.804, 4.93], [0.0, 1.854, 5.523], [-1.605, 4.683, 5.52], [-3.252, 1.878, 5.524], [-1.59, -0.919, 7.524], [-3.267, 1.886, 7.531], [0.0, 1.837, 7.53], [-0.003, -0.001, 8.33], [-3.236, -0.003, 8.007], [-1.62, 2.807, 8.007], [-3.236, -0.046, 10.079], [-1.632, 2.843, 10.08], [-4.862, -0.002, 11.054], [-2.433, 1.397, 11.018], [-2.436, -1.407, 11.14], [-0.006, -0.004, 11.125], [-3.243, 0.015, 13.366], [-1.625, 2.781, 13.364], [-0.004, -0.005, 15.125], [-2.431, 1.4, 15.652], [-0.011, 2.796, 15.7], [-2.432, -1.408, 16.52], [-4.038, 1.386, 17.999], [-0.85, 1.411, 18.0], [-2.449, -1.404, 19.495], [-0.023, -0.003, 20.256], [-2.453, 1.401, 20.369], [-0.036, 2.811, 21.029]]}}], "notes_on_the_results": {"why_null": "Values of rough_electron_barrier_at_the_opposite_face_eV that aren't known to be sound are left out.", "notes": ["in cell 1 the two interfaces together hold much more O than the semiconductor's formula gives, as the search could add and remove atoms; a real contact with less O to draw on could have another barrier", "at electron barriers under 0.37 eV the Fermi level is inside r²SCAN's own conduction band, whose electrons may hold the barrier up", "a negative interface energy may mean that the two crystals gain by reacting, or may come from where a free chemical potential was put in its range. The barrier is that of the arrangements found, and another search could give a different one", "the search could add or remove atoms at the chemical potentials given, as if from a reservoir, and the interface energy includes what that gained; had the two crystals been their only source, with pure elements left over, the same cells would give 0.63 J/m², or less if those elements reacted in turn"]}, "run_times": ["structure search with the learned potential PET-MAD, 2 runs (72 to 75 atoms): 416 to 638 s each on 16 vCPUs (AMD EPYC).", "r²SCAN relaxation in our DFT code (72 atoms): 190 s on 16 vCPUs (AMD EPYC).", "r²SCAN single point in our DFT code (72 atoms): 144 s on 16 vCPUs (AMD EPYC).", "structure search with the learned potential PET-MAD (74 atoms): 583 s on 16 vCPUs (AMD EPYC)."]}